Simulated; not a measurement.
{"formula": "BaIn2SnBr6", "space_group": "R3", "property": "band gap", "method": {"name": "HSE06, without phonons or spin–orbit coupling, but for the values that name the coupling", "program": "dft", "known_error": "In our tests on 31 oxides and halides of Zn, Cd, Ga, In, Ge, Sn or Sb, HSE06's gap was nearly always narrower than the measured one, by 0.55 eV on average."}, "notes": ["The change that spin–orbit coupling makes to the gap is from HSE06 made self-consistent with it.", "Coordinates of k are in the reciprocal axes of the conventional cell."], "caution": "The crystal's structure or ground state is in some doubt; see the notes after the results.", "values": {"band_gap_eV": 2.98, "gap_type": "direct", "valence_top_at": "zone-boundary point k = (0, 0, 1.5)", "conduction_bottom_at": "zone-boundary point k = (0, 0, 1.5)", "least_direct_gap_eV": 2.98, "band_gap_with_spin_orbit_eV": 2.93, "least_direct_gap_with_spin_orbit_eV": 2.93}, "structure": {"cell": {"a": 8.556, "c": 16.397}, "sites": [["Ba", "3a", 0, 0, 0], ["In", "3a", 0, 0, 0.2652], ["In", "3a", 0, 0, 0.7659], ["Sn", "3a", 0, 0, 0.5161], ["Br", "9b", 0.0529, 0.4053, 0.8032], ["Br", "9b", 0.0169, 0.7574, 0.6318]], "relaxed_in": "r²SCAN+rVV10", "starting_structure": "a calculated one from the Alexandria database"}, "ground_state": {"method": "r²SCAN+rVV10", "program": "dft", "energy_above_hull_meV_per_atom": 91, "band_gap_eV": 2.54, "band_gap_with_spin_orbit_eV": 2.5, "magnetic_order": "none"}, "notes_on_the_results": {"notes": ["The remaining notes are on the crystal's structure and ground state.", "The crystal's relaxation moved far from the starting structure."]}, "run_times": {"this_property": ["HSE06 single point with band energies, 2 runs (10 atoms): 6 s (16 k-points, bands at 1 k-point) and 34 s (3×3×3 k-mesh, bands at 3 k-points) on 16 vCPUs.", "HSE06+SOC single point with band energies (10 atoms, 16 k-points, bands at 1 k-point): 2.1 min on 16 vCPUs (Intel Xeon).", "Together these used 44 vCPU-minutes."]}}